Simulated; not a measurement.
{"formula": "SrAlSiH", "space_group": "P3m1", "property": "band gap under pressure", "method": {"name": "r²SCAN, from cells of slightly less and more volume with the shape and atoms relaxed, at 0 K", "program": "dft", "known_error": "In our tests of r²SCAN on nine mostly stiff crystals without moments, the gap's dE/d ln V was on average 1.0 eV from the measured one and its dE/dP 7 meV per GPa, though a soft crystal's error per GPa can be many times that."}, "caution": "Some of these results are doubtful; see the notes after them.", "structure": {"cell": {"a": 4.217, "c": 4.973}, "sites": [["Sr", "1a", 0, 0, 0], ["Al", "1b", "1/3", "2/3", 0.459], ["Si", "1c", "2/3", "1/3", 0.5534], ["H", "1b", "1/3", "2/3", 0.1099]], "relaxed_in": "r²SCAN", "starting_structure": "a calculated one from the Materials Project"}, "values": {"gap_slope_with_pressure_meV_per_GPa": -23.7, "gap_slope_with_log_volume_eV": 1.23, "least_direct_gap_slope_with_log_volume_eV": -0.85, "hydrostatic_bulk_modulus_GPa": 51.8}, "ground_state": {"method": "r²SCAN", "program": "dft", "energy_above_hull_meV_per_atom": 0, "band_gap_eV": 0.9, "magnetic_order": "none"}, "notes_on_the_results": {"notes": ["With 2% less and more volume (steps of 0.02 in ln V), and the shape and atoms relaxed, the pressure changes by +1.07 and −1.00 GPa, which is a bulk modulus of 51.8 GPa. Each 1% of volume changes a by 0.21% and c by 0.59%.", "The r²SCAN gap changes by −23 meV when squeezed and by +26 meV when stretched, so dE/d ln V is 1.23 eV and dE/dP is −23.7 meV per GPa.", "The least direct gap changes by +20 meV when squeezed and by −14 meV when stretched, so its dE/d ln V is −0.85 eV and its dE/dP is 16.5 meV per GPa.", "A slope of under 1 eV in the volume is within the method's error, so even its sign is unsure.", "The remaining notes are on the crystal's structure and ground state.", "At its size, the gap in r²SCAN is typically 20 to 40% too narrow, by our tests, and can be under half the real one."]}, "run_times": {"this_property": ["r²SCAN relaxation in a fixed cell, 5 runs (4 atoms, 486 k-points): from 8 s (1 step) to 15 s (4 steps) on 4 vCPUs (AMD EPYC), summing to 55 s.", "r²SCAN single point with band energies, 3 runs (4 atoms, bands at 39 k-points): from 5 s (288 k-points) to 8 s (448 k-points) on 4 vCPUs (AMD EPYC), summing to 19 s.", "Together these used 4.9 vCPU-minutes."]}}